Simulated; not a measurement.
{"formula": "YVSe4", "space_group": "P-1", "property": "one free layer's structure and bands, and the energy to peel it off the crystal", "method": {"name": "r²SCAN+rVV10, with HSE06 for the gap that is marked so", "program": "dft", "known_error": "In our tests its exfoliation energies lay within the wide scatter of measurements for three crystals and 35% under the one measurement for a fourth, the gaps of 11 monolayers were on average a fifth narrower than tunnelling spectra give on a substrate (which itself narrows them), and the ionisation energies of three dichalcogenides were within 0.15 eV of the usual values on a substrate, so that with the narrow gaps their affinities came out 0.4 to 0.6 eV too large, while wide-gap BN's ionisation energy was 1.5 eV too small. Those tests were all without HSE06."}, "notes": ["Here k is in the reciprocal vectors of the layer's cell.", "The layer's values leave out spin–orbit coupling.", "The shortest contact between the crystal's layers is Se–Se.", "The layer was relaxed with about 14 Å of vacuum between its images, keeping its symmetry, and wasn't tested for distortions or unstable vibrations. Its cell is converged to about 0.3% by its stress, with any steps made between relaxations in fixed cells.", "The space group and the ground state are the bulk crystal's, as are the sizes of the errors in the later notes, though their warnings about the method hold for the layer too.", "The remaining notes are on the crystal's structure and ground state.", "The gap in r²SCAN+rVV10 is typically 20 to 30% too narrow, by our tests."], "caution": "Some of these results are doubtful; see the notes after them.", "values": {"exfoliation_energy_meV_per_Å2": 16.1, "exfoliation_energy_meV_per_atom": 62, "layer_band_gap_eV": 1.22, "layer_gap_is_direct": false, "layer_least_direct_gap_eV": 1.4, "layer_valence_top_at": "k = (0.5, 0)", "layer_conduction_bottom_at": "Γ", "layer_band_gap_hse06_eV": 1.86, "layer_ionisation_energy_eV": 6.36, "layer_electron_affinity_eV": 5.15, "layer_magnetic_order": "none", "layer_thickness_between_outermost_nuclei_Å": 5.44, "layer_strain_when_freed_percent": {"least": -0.5, "greatest": 0.9}, "layer_spacing_in_the_crystal_Å": 7.14, "shortest_contact_between_layers_Å": 3.52}, "structure": {"free_layer": {"layer_group_in_its_standard_setting": "p-1", "cell": {"a": 6.657, "b": 7.039, "gamma": 97.95}, "columns": ["element", "x", "y", "height_Å"], "atoms": [["Y", 0.1987, 0.7982, -0.41], ["Y", 0.8013, 0.2018, 0.41], ["V", 0.6959, 0.751, -1.405], ["V", 0.3041, 0.249, 1.405], ["Se", 0.4224, 0.7193, -2.718], ["Se", 0.9209, 0.0136, -1.977], ["Se", 0.8882, 0.5071, -1.61], ["Se", 0.3972, 0.2101, -0.751], ["Se", 0.6028, 0.7899, 0.751], ["Se", 0.1118, 0.4929, 1.61], ["Se", 0.0791, 0.9864, 1.977], ["Se", 0.5776, 0.2807, 2.718]], "relaxed_in": "r²SCAN+rVV10"}, "bulk_crystal": {"cell": {"a": 6.688, "b": 6.987, "c": 7.163, "alpha": 85.69, "beta": 90.3, "gamma": 81.68}, "sites": [["Y", "2i", 0.2033, 0.1986, 0.0611], ["V", "2i", 0.2982, 0.7641, 0.8056], ["Se", "2i", 0.0749, 0.038, 0.7288], ["Se", "2i", 0.1039, 0.5242, 0.7706], ["Se", "2i", 0.4006, 0.7784, 0.1067], ["Se", "2i", 0.4362, 0.2524, 0.3828]], "relaxed_in": "r²SCAN+rVV10", "starting_structure": "a calculated one from the Open Quantum Materials Database"}}, "ground_state": {"method": "r²SCAN+rVV10", "program": "dft", "energy_above_hull_meV_per_atom": 119, "magnetic_order": "none"}, "notes_on_the_results": {"notes": ["Where the edges lie is less sure than the gap, since other valleys may come close.", "In HSE06, by the DFT code, at the same positions and without spin–orbit coupling, the layer's gap is 1.86 eV, indirect by 0.16 eV. The crystal's gap in HSE06 is 1.76 eV."]}, "run_times": {"this_property": ["r²SCAN+rVV10 single point, 7 runs (12 atoms, 4×4×4 k-mesh): 6 to 10 s each on 16 vCPUs (AMD EPYC), summing to 60 s.", "r²SCAN+rVV10 single point, 2 runs (12 atoms, 16 k-points, cell with vacuum): 19 to 24 s each on 4 vCPUs.", "r²SCAN+rVV10 relaxation in a fixed cell, 5 runs (12 atoms, 16 k-points, cell with vacuum, 5 steps): 12 to 14 s each on 16 vCPUs (AMD EPYC), summing to 66 s.", "r²SCAN+rVV10 single point with band energies, 2 runs (12 atoms, 16 k-points, cell with vacuum): 26 s (bands at 49 k-points) and 27 s (bands at 54 k-points) on 16 vCPUs (AMD EPYC).", "HSE06 single point with band energies, 2 runs (12 atoms): 20 s (9 k-points, bands at 2 k-points, cell with vacuum) and 27 s (48 k-points, bands at 6 k-points) on 32 vCPUs (AMD EPYC).", "Together these used 76 vCPU-minutes."]}}